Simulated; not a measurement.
{"formula": "Ga2O3", "space_group": "C2/m", "property": "point defect", "of": {"defect": "Si on Ga's site", "site": ["Ga", "4i", 0.0905, 0, 0.2948]}, "method": {"name": "HSE06 supercell at one k-point, with the atoms relaxed from where r²SCAN left them after a search in PBEsol, and corrected for its size, with r²SCAN's changes of energy in a larger supercell of 160 atoms", "program": "VASP 6.6.1, with our DFT code for the band gap and the permittivities, and pydefect 0.10.1 for the correction", "known_error": "Twenty donors' levels were 0.13 eV from measured ones on average, but the eight deeper than 0.1 eV were 0.3 off and the worst 1.2; those tests had no larger supercell and no relaxation in the hybrid."}, "notes": ["Only the nearest neighbours are listed, so longer bonds may be left out. An element's sites are numbered in the order in which the structure lists them.", "The remaining notes are on the crystal's structure and ground state.", "The gap in r²SCAN is typically 20 to 30% too narrow, by our tests."], "caution": "Some of these results are doubtful; see the notes after them.", "values": {"host_band_gap_eV": 4.21, "stable_charges": [1, 0], "transition_levels": [{"charges": "+1/0", "above_valence_band_eV": 4.18, "below_conduction_band_eV": 0.03, "kind": "shallow donor"}]}, "measured": ["Measured on Ga2O3 (β, C2/m): defect level below the conduction band 28 meV (for Si, shallow donor, neutral state of negative-U donor; Si assignment proposed, EPR temperature dependence).", "Measured on Ga2O3 (β, C2/m): defect level below the conduction band 30 meV (for Si, donor, low donor concentration limit, approximate, temperature-dependent Hall effect).", "Measured on Ga2O3 (β, C2/m): defect level below the conduction band 30 meV (for Si, donor, Ga site, temperature-dependent Hall effect).", "Measured on Ga2O3 (β, C2/m): defect level below the conduction band 28.5 meV (single crystal, for Si, donor, Si concentration 1.43e17 cm-3, temperature-dependent Hall effect)."], "structure": {"cell": {"a": 12.255, "b": 3.039, "c": 5.808, "beta": 103.81}, "sites": [["Ga", "4i", 0.0905, 0, 0.2948], ["Ga", "4i", 0.3413, 0, 0.1855], ["O", "4i", 0.1642, 0, 0.6092], ["O", "4i", 0.1733, 0, 0.0635], ["O", "4i", 0.4963, 0, 0.7562]], "relaxed_in": "r²SCAN", "starting_structure": "a measured one from the Crystallography Open Database"}, "ground_state": {"method": "r²SCAN", "program": "our DFT code", "energy_above_hull_meV_per_atom": 0, "magnetic_order": "none"}, "notes_on_the_results": {"notes": ["Charges from +1 to −1 were calculated, in a supercell of 80 atoms whose images lie 9.5 Å apart. There, at one mean-value k-point, away from Γ, VASP relaxed 25 defect structures with PBEsol, and then, with r²SCAN, the best at each charge that the defect held. A relaxation stops, often at its first step in the second functional, once it is predicted to gain under 4 meV more in the first or 8 meV in the second, and that gain is counted. One that runs out of steps may have up to 50 meV left. The size correction (after Kumagai and Oba) uses a static permittivity of 10.0 to 12.4 by axis. Each of two sites of Ga had its own search through the charges. The numbers here are for the site Ga1, on which the defect costs least in r²SCAN, to within 0.05 eV, at a charge of +1.", "VASP then relaxed the perfect cell and three of the defect's structures in HSE06, on the same lattice. The perfect cell's atoms moved by up to 0.01 Å, which gained 0.03 eV, and the defect's structures were given the same moves beforehand. The valence-band top is the perfect cell's highest level, moved by r²SCAN's step from its k-point to the true top. The gap of 4.21 eV is HSE06's by our DFT code on r²SCAN's structure, plus the 0.03 eV by which relaxing widened it at the cell's k-point.", "With r²SCAN, VASP also relaxed the states that are stable or nearly so in a larger supercell, of 160 atoms whose images lie 12.2 Å apart, and corrected them likewise. That changed their energies by −0.01 eV at +1. HSE06 wasn't run in that cell, and its energies at those charges are given the same changes.", "As the Fermi level rises through the gap, the defect's charge goes from +1 to 0. (+1/0) is shallow: no deeper state of its electron was found, and a hydrogen-like model with a calculated band mass of 0.26 free-electron masses binds it by roughly 0.03 eV. No negative state was found to be stable in the gap.", "Counting from the valence-band top, the study from r²SCAN's energies, in HSE06's gap of 4.18 eV on r²SCAN's structure, has (+1/0) shallow, about 0.03 eV from the conduction-band bottom by a hydrogen-like model.", "At a charge of +1, it has 4 O at 1.65 Å, where Ga had 4 O at 1.83 to 1.86 Å.", "In HSE06 some of the charge is in a band at a charge of 0, so that state is left out.", "The defect's own relaxation in HSE06 gained 0.02 eV at +1 and 0.03 eV at −1.", "At a charge of −1 the extra electrons spread widely from each of the search's usual starting structures that settled in PBEsol, whose conduction band lies too low. So four distorted starting structures were relaxed again at a k-point where that band lies 1.18 eV higher. The lowest structure that kept those electrons localised was relaxed in r²SCAN at the usual k-point, and kept them there too.", "The levels on the other site are only for information, and are from r²SCAN's energies in the first supercell, counted from HSE06's valence-band top. On Ga2 it costs 0.86 eV more in mid-gap, and has (+1/0) shallow, about 0.03 eV from the conduction-band bottom by a hydrogen-like model.", "These further numbers aren't settled. A state at a charge of 0 isn't counted, since some of the charge is in a band. If it is counted, then by HSE06's own states, at +1, 0 and −1, (+1/0) lies 0.53 eV inside the conduction band. The energy of so spread an electron depends on the cell. At its one k-point, the perfect crystal's lowest empty level lies 0.88 eV above the conduction-band bottom, and the electron gains up to 0.16 eV by exchange with itself.", "A shallow level's depth isn't the hybrid's own, since the model takes its mass and permittivity from the study in r²SCAN. HSE06 often makes so wide a gap too narrow, by a few tenths of an eV or, in the widest, by over 2 eV, so levels may lie further from one edge or both than is given, and one just inside the true gap may be missed."]}, "run_times": {"this_property": ["Our DFT code, r²SCAN single point (10 atoms, 96 k-points): 14 s on 4 vCPUs (Intel Xeon).", "Our DFT code, HSE06 single point with band energies (10 atoms, 72 k-points, bands at 5 k-points): 32 s on 16 vCPUs (Intel Xeon).", "Our DFT code, r²SCAN single point with band energies (10 atoms, 200 k-points, bands at 4 k-points): 5 s on 4 vCPUs (Intel Xeon).", "Our DFT code, r²SCAN DFPT Γ-point phonons, permittivity and Born charges with their ground state (10 atoms, 96 k-points, further k-points of its own for the field's response): 20 s on 16 vCPUs (Intel Xeon).", "pydefect, finite-size charge corrections, 27 runs: 1 to 4 s each on 4 vCPUs (AMD EPYC), summing to 57 s.", "Its runs, timed or not, include those on the perfect crystal, and the semilocal search for the defect's structures."]}}